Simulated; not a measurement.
{"formula": "Eu2AgTe4", "space_group": "P-4m2", "property": "plasma frequency and Fermi velocity", "method": {"name": "r²SCAN+rVV10", "program": "The DFT code and BoltzTraP2 26.3.1", "known_error": "In our tests on 28 metals, its plasma frequencies missed the measured ones by 13% in the median and were mostly too high, most of all in the magnets Fe and FeSn, at 1.7 and 2.6 times the measured."}, "notes": ["BoltzTraP2 interpolated the bands from 252 irreducible k-points. The sums over the Fermi surface are at 300 K, without spin–orbit coupling. The plasma frequency is Drude's, unscreened. All electrons are taken to have one mean free path λ, which isn't calculated. Correlations that make electrons heavier are left out.", "These are the figures of the magnetic order that is given, and can change much with that order.", "The remaining notes are on the crystal's structure and ground state.", "r²SCAN puts Eu's filled 4f levels too high, which narrows the gap of a compound of divalent Eu or closes it, and its volume can be 5% too small."], "caution": "The crystal's structure or ground state is in some doubt; see the notes after the results.", "structure": {"cell": {"a": 4.458, "c": 10.46}, "sites": [["Ag", "1a", 0, 0, 0], ["Eu", "2g", 0, 0.5, 0.2538], ["Te", "1c", 0.5, 0.5, 0.5], ["Te", "1d", 0, 0, 0.5], ["Te", "2g", 0, 0.5, 0.839]], "relaxed_in": "r²SCAN+rVV10", "starting_structure": "a calculated one, made by putting other elements into a structure from the Materials Project or the Crystallography Open Database and relaxing it with the learned potential PET-OMat"}, "values": {"plasma_frequency_eV": 4.04, "rms_fermi_velocity_1e5_m_per_s": 4.79, "resistivity_times_mean_free_path_1e-16_ohm_m2": 24.5, "lowest_plasma_frequency_eV": 0.71, "highest_plasma_frequency_eV": 4.93, "resistivity_times_mean_free_path_along_best_axis_1e-16_ohm_m2": 17.3, "resistivity_times_mean_free_path_along_worst_axis_1e-16_ohm_m2": 151, "spin_polarisation_of_current_percent": -51}, "ground_state": {"method": "r²SCAN+rVV10", "program": "dft", "energy_above_hull_meV_per_atom": 0, "magnetic_order": "ferromagnetic"}, "notes_on_the_results": {"notes": ["The plasma frequency is 4.93 eV in the ab plane and 0.71 along c, with a root mean square of 4.04.", "The resistivity times λ is 17.3 × 10⁻¹⁶ Ω m² in the ab plane and 151 along c, with a harmonic mean of 24.5.", "The mean plasma frequency is 2.01 eV for the majority spin and 3.51 eV for the minority spin, which add in squares. In these sums the two spins have 0.76 and 0.05 states per eV and atom, with root-mean-square velocities of 2.46 and 16.2 × 10⁵ m/s. With one relaxation time, the current's spin polarisation is 51%, in favour of the minority spin.", "The remaining notes are on the crystal's structure and ground state.", "r²SCAN+rVV10 can choose the wrong magnetic order in a metal."]}, "run_times": {"this_property": ["r²SCAN+rVV10 single point with band energies, 5 runs (7 atoms, 512 k-points, spin-polarised): from 29 s (bands at 50 k-points) to 84 s (bands at 320 k-points) on 16 vCPUs (Intel Xeon), summing to 5.1 min.", "BoltzTraP2, band interpolation and Boltzmann transport, 3 runs (7 atoms, 18 bands): from 23 s (50 irreducible k-points) to 35 s (252 irreducible k-points) on 4 vCPUs (AMD EPYC), summing to 81 s.", "Together these used 87 vCPU-minutes."]}}